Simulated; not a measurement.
{"material": "amorphous Si₀.₉Al₀.₁O₁.₉₅ on InGaAs₂", "family": "amorphous insulators on silicon, germanium and other cubic channels", "design": {"channel": "InGaAs2", "host": "Si", "guest": "Al", "share": 0.1, "nitrogen": 0}, "what": "one cell of amorphous Si₀.₉Al₀.₁O₁.₉₅", "formula": "Al4O78Si36", "method": "Quenched from the melt with the learned potential PET-MAD, which also gave the vibrations, and relaxed with its cell in r²SCAN (our DFT code). The gap with vibrations is from one snapshot, so its difference from the gap at rest is noisy. A gap is at Γ. It passes over one filled level for every 20 anions, and up to as many empty ones that are spread over fewer than ten atoms. The optical permittivity is from r²SCAN in VASP.", "check_against_measurements": {"summary": "This method failed its check, against internal photoemission from one group on 12 channels and photoemission from seven groups on silicon. Between channels, a change in the insulator's conduction edge over the channel's valence edge was 0.68 eV off (root mean square), where 0.5 was allowed and predicting no change gives 0.70. A change of insulator was 0.69 eV off for electrons, against 0.64, and 0.87 for holes, against 0.92. Without silica, both were about twice as far off as predicting no change. Against internal photoemission, the conduction edges of insulators other than silica lay 0.5 eV too low on silicon, on average, and 0.5 eV too high on germanium. Barriers for holes were 0.7 eV too high on average, and Al₂O₃'s and HfO₂'s on silicon 0.9 to 2.3 eV too high. Nine of the alloy channels weren't compared, SiGe among them. The channel's gap, which the barrier for electrons subtracts, is unchecked, as are the density, the permittivity and the bonds.", "properties": {}}, "caveats": ["By our own rule, a cell is partly crystallised if its cations' strongest Bragg peak is over half a perfect crystal's. Glassy ones have 0.15 to 0.4 of it, and some lie between.", "The hybrid's gaps of these glasses can miss those of real films by about 2 eV either way. Silica's is 9.9 eV against a measured 8.9 (Afanas'ev and Stesmans, 2000)."], "quench_ps": 13.8, "partly_crystallised": false, "density_g_cm3": 2.116, "optical_permittivity_zz": 2.08, "gap_ev": {"r2scan": 5.355, "hse06": 6.447, "dielectric_dependent_pbe0": 9.572, "dielectric_dependent_pbe0_with_vibrations": 9.475}, "cations": {"Al": {"anions_around": 3.5, "median_bond_angstrom": 1.725}, "Si": {"anions_around": 3.972, "median_bond_angstrom": 1.619}}, "largest_force_left_ev_angstrom": 0.051, "structure_from_learned_potential": {"lattice_angstrom": [[12.281, 0.0, 0.0], [0.0, 12.281, 0.0], [0.0, 0.0, 12.281]], "sites_fractional": [["O", 0.9304, 0.9531, 0.5309], ["Si", 0.9283, 0.9081, 0.4084], ["Si", 0.7917, 0.7464, 0.7434], ["Al", 0.4283, 0.8326, 0.6246], ["O", 0.0351, 0.7701, 0.8725], ["O", 0.9192, 0.7755, 0.3971], ["O", 0.773, 0.2543, 0.9686], ["O", 0.3494, 0.0404, 0.9688], ["O", 0.9998, 0.5693, 0.9474], ["Si", 0.7286, 0.7573, 0.9726], ["O", 0.043, 0.5895, 0.6169], ["Si", 0.8167, 0.4552, 0.415], ["O", 0.6566, 0.269, 0.7901], ["O", 0.3886, 0.0927, 0.1687], ["Si", 0.0091, 0.1032, 0.7953], ["Si", 0.3637, 0.8199, 0.2313], ["O", 0.8176, 0.9598, 0.3586], ["Si", 0.9481, 0.6758, 0.9007], ["O", 0.8702, 0.7373, 0.006], ["Si", 0.1525, 0.5616, 0.6877], ["O", 0.1464, 0.1027, 0.4559], ["O", 0.8668, 0.6537, 0.8023], ["O", 0.8763, 0.4894, 0.5285], ["O", 0.3815, 0.8301, 0.8997], ["O", 0.0322, 0.9578, 0.3443], ["O", 0.7011, 0.4057, 0.4534], ["Si", 0.17, 0.3777, 0.4282], ["O", 0.0754, 0.4086, 0.5155], ["Si", 0.4805, 0.5521, 0.3787], ["O", 0.4539, 0.322, 0.8112], ["O", 0.2998, 0.7022, 0.2376], ["O", 0.5927, 0.5289, 0.5965], ["Si", 0.3467, 0.7577, 0.0074], ["O", 0.6934, 0.9983, 0.1918], ["O", 0.0549, 0.8274, 0.0702], ["O", 0.768, 0.0463, 0.9948], ["O", 0.5911, 0.623, 0.3812], ["O", 0.9681, 0.3233, 0.1622], ["Si", 0.5883, 0.6302, 0.6791], ["Si", 0.8506, 0.146, 0.9618], ["O", 0.3627, 0.8491, 0.1019], ["O", 0.8746, 0.8857, 0.1654], ["O", 0.0764, 0.8275, 0.6122], ["Si", 0.3497, 0.5945, 0.1742], ["Si", 0.2496, 0.41, 0.0543], ["O", 0.4475, 0.5488, 0.2504], ["Al", 0.0391, 0.2766, 0.0485], ["Si", 0.5404, 0.2658, 0.7253], ["Si", 0.1897, 0.7635, 0.6136], ["O", 0.7308, 0.8007, 0.8487], ["O", 0.3934, 0.615, 0.4566], ["O", 0.1074, 0.339, 0.3211], ["O", 0.2032, 0.6904, 0.5026], ["Si", 0.316, 0.9486, 0.8827], ["O", 0.5509, 0.0226, 0.037], ["O", 0.1814, 0.3017, 0.0764], ["Si", 0.9845, 0.2995, 0.2868], ["Si", 0.2665, 0.156, 0.4768], ["O", 0.2677, 0.4948, 0.1562], ["O", 0.3736, 0.3936, 0.0057], ["O", 0.1097, 0.4805, 0.7785], ["O", 0.2522, 0.2872, 0.477], ["Si", 0.7045, 0.3351, 0.8937], ["Si", 0.2726, 0.5783, 0.493], ["O", 0.3454, 0.9972, 0.7655], ["Si", 0.4653, 0.328, 0.9434], ["Si", 0.4395, 0.0925, 0.047], ["O", 0.7556, 0.4523, 0.8726], ["O", 0.017, 0.5868, 0.4003], ["O", 0.2194, 0.7269, 0.9872], ["O", 0.8851, 0.1229, 0.8337], ["O", 0.5877, 0.392, 0.9569], ["O", 0.7059, 0.6929, 0.6633], ["O", 0.3118, 0.9244, 0.2904], ["O", 0.8705, 0.8327, 0.6884], ["Si", 0.5904, 0.4198, 0.5247], ["Si", 0.1265, 0.8146, 0.9578], ["O", 0.9623, 0.1541, 0.0266], ["O", 0.9505, 0.6862, 0.2084], ["O", 0.4759, 0.2111, 0.002], ["O", 0.1922, 0.6838, 0.7216], ["O", 0.3225, 0.1164, 0.5884], ["Si", 0.772, 0.9096, 0.2477], ["O", 0.1863, 0.92, 0.9054], ["Si", 0.0032, 0.5186, 0.5153], ["Al", 0.6444, 0.534, 0.9075], ["O", 0.4974, 0.4323, 0.4308], ["Si", 0.0758, 0.4659, 0.9054], ["O", 0.4794, 0.9598, 0.6072], ["Si", 0.9233, 0.656, 0.3371], ["O", 0.1108, 0.17, 0.8158], ["O", 0.1904, 0.485, 0.9649], ["O", 0.5719, 0.5869, 0.8012], ["O", 0.0132, 0.3583, 0.9347], ["Si", 0.0838, 0.0804, 0.3398], ["O", 0.4858, 0.8045, 0.2742], ["O", 0.2367, 0.4895, 0.4027], ["Si", 0.3069, 0.0555, 0.2658], ["O", 0.4964, 0.7171, 0.6473], ["O", 0.0083, 0.9932, 0.7263], ["O", 0.2918, 0.8421, 0.6166], ["O", 0.4988, 0.1432, 0.7088], ["Si", 0.9427, 0.7846, 0.1219], ["O", 0.6803, 0.8541, 0.0432], ["O", 0.2538, 0.518, 0.6117], ["Al", 0.6, 0.7356, 0.304], ["O", 0.6768, 0.6414, 0.9947], ["O", 0.719, 0.7923, 0.2699], ["Si", 0.973, 0.9001, 0.6422], ["O", 0.8192, 0.5711, 0.3428], ["O", 0.5579, 0.3214, 0.6068], ["O", 0.8878, 0.3616, 0.3553], ["Si", 0.4106, 0.056, 0.665], ["O", 0.3992, 0.6455, 0.057], ["O", 0.988, 0.1683, 0.3178], ["Si", 0.673, 0.9866, 0.0619], ["O", 0.1783, 0.0825, 0.2454], ["O", 0.344, 0.1188, 0.3754]]}, "structure_after_r2scan": {"lattice_angstrom": [[12.366, -0.078, 0.463], [-0.078, 12.002, 0.339], [0.463, 0.339, 12.545]], "sites_fractional": [["O", 0.9132, 0.9499, 0.5254], ["Si", 0.9195, 0.9098, 0.4055], ["Si", 0.8113, 0.7525, 0.7546], ["Al", 0.4409, 0.845, 0.6186], ["O", 0.0432, 0.7749, 0.8801], ["O", 0.9058, 0.7755, 0.3986], ["O", 0.7689, 0.2469, 0.9595], ["O", 0.368, 0.0406, 0.9543], ["O", 0.0072, 0.5684, 0.9604], ["Si", 0.7351, 0.7507, 0.9777], ["O", 0.0302, 0.5803, 0.6183], ["Si", 0.8145, 0.4474, 0.4266], ["O", 0.6428, 0.2569, 0.7978], ["O", 0.3875, 0.0763, 0.1613], ["Si", 0.0213, 0.1123, 0.7808], ["Si", 0.3525, 0.811, 0.2284], ["O", 0.8215, 0.9725, 0.3488], ["Si", 0.9555, 0.6761, 0.911], ["O", 0.872, 0.7324, 0.0152], ["Si", 0.1411, 0.5707, 0.6808], ["O", 0.1489, 0.0901, 0.4577], ["O", 0.878, 0.6547, 0.8179], ["O", 0.8705, 0.473, 0.5367], ["O", 0.3863, 0.8253, 0.9045], ["O", 0.0343, 0.9526, 0.3471], ["O", 0.6951, 0.4004, 0.4631], ["Si", 0.1648, 0.3801, 0.4221], ["O", 0.0715, 0.4014, 0.5167], ["Si", 0.4719, 0.5444, 0.3728], ["O", 0.4464, 0.3268, 0.8284], ["O", 0.2916, 0.6884, 0.246], ["O", 0.6097, 0.555, 0.5853], ["Si", 0.3404, 0.7513, 0.0129], ["O", 0.6932, 0.0015, 0.1854], ["O", 0.053, 0.8278, 0.0722], ["O", 0.7723, 0.0329, 0.9858], ["O", 0.5841, 0.612, 0.3484], ["O", 0.9657, 0.3168, 0.1724], ["Si", 0.608, 0.645, 0.6773], ["Si", 0.8529, 0.1423, 0.9598], ["O", 0.3418, 0.8447, 0.1022], ["O", 0.8696, 0.8854, 0.164], ["O", 0.0938, 0.8637, 0.5878], ["Si", 0.3386, 0.58, 0.1828], ["Si", 0.244, 0.4027, 0.0603], ["O", 0.4271, 0.5222, 0.2569], ["Al", 0.0322, 0.2697, 0.0571], ["Si", 0.5293, 0.2722, 0.7391], ["Si", 0.194, 0.7801, 0.5916], ["O", 0.7461, 0.8072, 0.8575], ["O", 0.39, 0.6212, 0.4455], ["O", 0.1023, 0.3528, 0.3193], ["O", 0.1974, 0.7028, 0.4878], ["Si", 0.3251, 0.9463, 0.8813], ["O", 0.5548, 0.0068, 0.0357], ["O", 0.1727, 0.2913, 0.0817], ["Si", 0.9848, 0.2997, 0.2946], ["Si", 0.2668, 0.1504, 0.4691], ["O", 0.2514, 0.4863, 0.1592], ["O", 0.3731, 0.3859, 0.0238], ["O", 0.1118, 0.4944, 0.7858], ["O", 0.2473, 0.2838, 0.4574], ["Si", 0.6998, 0.3268, 0.8861], ["Si", 0.2656, 0.5881, 0.4828], ["O", 0.3462, 0.9842, 0.7567], ["Si", 0.4657, 0.3274, 0.9547], ["Si", 0.4462, 0.0803, 0.0421], ["O", 0.7545, 0.4446, 0.8497], ["O", 0.0111, 0.5877, 0.4072], ["O", 0.2162, 0.7187, 0.9909], ["O", 0.902, 0.1283, 0.8358], ["O", 0.5883, 0.3913, 0.9553], ["O", 0.7305, 0.704, 0.6745], ["O", 0.3026, 0.912, 0.2944], ["O", 0.9014, 0.8386, 0.7032], ["Si", 0.5884, 0.4365, 0.5344], ["Si", 0.1298, 0.8134, 0.9628], ["O", 0.9503, 0.1516, 0.0339], ["O", 0.9466, 0.6843, 0.2158], ["O", 0.4873, 0.2058, 0.0073], ["O", 0.1734, 0.6991, 0.7009], ["O", 0.3193, 0.1191, 0.5808], ["Si", 0.7706, 0.9189, 0.2497], ["O", 0.1956, 0.9229, 0.9131], ["Si", 0.9959, 0.5108, 0.5206], ["Al", 0.6509, 0.5316, 0.8969], ["O", 0.4933, 0.4368, 0.451], ["Si", 0.0833, 0.4671, 0.9121], ["O", 0.486, 0.9792, 0.5969], ["Si", 0.9189, 0.6554, 0.3451], ["O", 0.1285, 0.1611, 0.8079], ["O", 0.1979, 0.4782, 0.9636], ["O", 0.5808, 0.589, 0.7955], ["O", 0.0186, 0.3548, 0.9417], ["Si", 0.0883, 0.0767, 0.3468], ["O", 0.4784, 0.8008, 0.2498], ["O", 0.2316, 0.4977, 0.3998], ["Si", 0.307, 0.0468, 0.2663], ["O", 0.523, 0.7399, 0.6475], ["O", 0.0079, 0.0303, 0.6868], ["O", 0.3102, 0.8377, 0.591], ["O", 0.4782, 0.1557, 0.7106], ["Si", 0.9383, 0.7827, 0.1252], ["O", 0.682, 0.8386, 0.0559], ["O", 0.2426, 0.5274, 0.6031], ["Al", 0.5902, 0.7406, 0.2906], ["O", 0.6829, 0.6293, 0.988], ["O", 0.709, 0.8055, 0.2906], ["Si", 0.9815, 0.9198, 0.6266], ["O", 0.8159, 0.5687, 0.3575], ["O", 0.5523, 0.3473, 0.6307], ["O", 0.8854, 0.3558, 0.3649], ["Si", 0.4064, 0.0643, 0.6578], ["O", 0.3934, 0.6391, 0.066], ["O", 0.9948, 0.1675, 0.3342], ["Si", 0.6752, 0.9759, 0.0622], ["O", 0.1836, 0.0855, 0.2498], ["O", 0.3462, 0.1096, 0.3689]]}, "run_times": ["r²SCAN and HSE06 on the channel's crystal in our DFT code (8 atoms): 279 s on 16 vCPUs (AMD EPYC).", "melt, quench and vibrations of the glass with PET-MAD, 6 runs (118 atoms): 2,426 to 2,746 s each on 4 vCPUs (AMD EPYC).", "r²SCAN relaxation of the glass in our DFT code, 6 runs (118 atoms): 82 to 181 s each on 16 vCPUs (AMD EPYC, Intel Xeon).", "levels of the glass in our DFT code, once with HSE06 and twice with dielectric-dependent PBE0, 6 runs (118 atoms): 219 to 574 s each on 16 vCPUs (AMD EPYC, Intel Xeon).", "melt and quench of the insulator on the channel with PET-MAD, 10 runs (262 atoms): 736 to 3,142 s each on 16 vCPUs (AMD EPYC, Intel Xeon).", "r²SCAN relaxation of the stack in our DFT code, 10 runs (262 atoms): 263 to 1,569 s each on 16 vCPUs (AMD EPYC, Intel Xeon)."]}